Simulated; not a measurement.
{"formula": "Ni5Zn", "space_group": "Pmmn", "property": "magnetic ground state among collinear orders", "method": {"name": "r²SCAN", "program": "dft", "known_error": "On metals of V to Ni other than oxides and halides in our tests, it told rightly whether a magnet has a net moment or is an antiferromagnet in 82 of 96, made strong magnets' net moments 14% too large on average, and gave moments to 13 of 22 that have no magnetic order. Its competing phases and elements may have used any of our builds. Put on one zero, their energies agreed within 0.13 meV per atom in nine of ten, but about one magnetic run in fifty ended in another state."}, "notes": ["The moments are spins alone, and a site's is that within a sphere whose radius is about 0.4 of its atom's shortest bond.", "A label such as Ni1 counts that element's sites, in the structure's order.", "Moments that are too large can reverse the polarisation's sign, as they do in iron.", "In our tests r²SCAN made most magnetic metals' net moments too large, a few by over half. A weak moment can be several times too large, and even a large one may not be real."], "caution": "Some of these results are doubtful; see the notes after them.", "structure": {"origin_choice": 2, "cell": {"a": 3.512, "b": 7.454, "c": 4.966}, "sites": [["Ni", "2a", 0.25, 0.25, 0.1219], ["Ni", "4e", 0.25, 0.5818, 0.1226], ["Ni", "4e", 0.25, 0.5826, 0.6309], ["Zn", "2a", 0.25, 0.25, 0.6226]], "relaxed_in": "r²SCAN", "starting_structure": "a calculated one from the Alexandria database"}, "values": {"magnetic_order": "ferromagnetic", "kind_of_order_is_decided_in_this_method": true, "net_moment_μB_per_formula_unit": 2.59, "magnetisation_T": 0.46, "site_moments_μB": {"Ni1": 0.57, "Ni2": 0.64, "Ni3": 0.53, "Zn": -0.03}, "spin_polarisation_at_fermi_level_percent": -68, "list_of_orders": [{"order": "parallel spins", "energy_meV_per_magnetic_atom": 0}, {"order": "spins opposed in none of the Ni2–Ni3 pairs at 2.44 Å, none of the Ni2–Ni2 pairs at 2.46 Å and 2/3 of the Ni3–Ni3 pairs at 2.50 Å", "energy_meV_per_magnetic_atom": 23}, {"order": "spins opposed in all of the Ni2–Ni3 pairs at 2.44 Å, all of the Ni2–Ni2 pairs at 2.46 Å and none of the Ni3–Ni3 pairs at 2.50 Å (0.5 μB on only 4/5 of the Ni)", "energy_meV_per_magnetic_atom": 34}]}, "ground_state": {"method": "r²SCAN", "program": "dft", "energy_above_hull_meV_per_atom": 26}, "notes_on_the_results": {"notes": ["By their coarse meshes of k-points, the list's energies can be several meV off.", "The polarisation is averaged over about 0.1 eV, and is negative since it favours the minority spin.", "Another structure of this formula, one from Alexandria in space group Cmmm, lies 9 meV per atom below the crystal.", "This is the lowest state found from 33 collinear starts. The list's distances and energies, per Ni, are from rougher runs with fewer k-points, on the structure relaxed from parallel spins. With the two compared states relaxed and with the full k-points, the best other state lies 22 meV per Ni higher. The list leaves out further states, from +38 up."]}}